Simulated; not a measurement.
{"formula": "Sc3SbTe3", "space_group": "I4_132", "property": "lattice thermal conductivity", "of": {"temperature_K": 600}, "method": {"name": "the phonons' Boltzmann equation with three-phonon, four-phonon and isotope scattering but none by electrons, and wave-like tunnelling between branches, on forces from r²SCAN+rVV10", "program": "The DFT code, phono3py 4.13 and FourPhonon 1.3, with our own scripts for the force constants", "known_error": "In our test on six metals, against the lattice's part in published calculations that have the electrons' scattering, three came within 15% and three were about 2 to 4 times too high, and four carbides and nitrides that we checked for their high values were 4 to 9 times too high."}, "notes": ["The crystal is taken as perfectly ordered, and any mixing of its elements on one kind of site, as in a solid solution, would usually lower the conductivity, and greatly if their masses differ widely.", "The conductivity is a mean over directions, for the perfect lattice as it is at 0 K, whether or not that survives to this temperature.", "The force constants were fitted to the forces in 46 randomly displaced supercells, without the long-range forces of Born charges, which need a gap.", "The strongest bonds set the cubic forces' share, which says little of a loosely held atom.", "The carriers' medians are weighted by the heat that each mode carries, and that of the free path needn't be the product of the other two. These medians follow whichever modes still carry the heat, so more scattering can raise them.", "Branches are counted from the lowest at each wavevector.", "The phonons' mesh has 125 wavevectors, and a listed mode's share of the heat is that of all its equivalent wavevectors together. The modes nearest Γ also stand for the longer waves that the mesh misses, so their shares, and those of the lowest frequencies, depend on the mesh.", "Tunnelling between branches is in the conductivity, and is left out of the shares of the heat and of the medians.", "The heat capacity and the diffusivity too are the vibrations' alone.", "The supercells' electrons are smeared by 0.2 eV, which weakens any anomaly that comes from the Fermi surface.", "Wavevectors q are in the reciprocal axes of the conventional cell.", "The values leave out spin–orbit coupling."], "values": {"conductivity_W_per_m_K": 2.3, "isotopically_pure_conductivity_W_per_m_K": 2.4, "conductivity_in_100_nm_grains_W_per_m_K": 1.7, "frequency_below_which_heat_is_carried_in_100_nm_grains_cm-1": {"50%": 57, "90%": 124}, "percent_of_heat_by_the_lowest_three_branches_in_100_nm_grains": 45, "lattice_thermal_diffusivity_mm2_per_s": 1.6, "isochoric_heat_capacity_MJ_per_m3_K": 1.44, "heat_carriers": {"median_free_path_nm": 21, "median_speed_km_per_s": 1.9, "median_lifetime_ps": 13, "percent_of_heat_capacity_that_carries_half_the_heat": 1.0}, "frequency_below_which_heat_is_carried_cm-1": {"50%": 33, "90%": 117}, "percent_of_heat_by_frequency_cm-1": {"0 to 20": 22, "20 to 40": 35, "40 to 60": 10, "60 to 80": 10, "80 to 100": 8, "100 to 120": 6, "120 to 140": 6, "over 140": 3}, "percent_of_heat_by_branch": {"1": 37, "2": 12, "3": 12, "4": 1, "5": 2, "6": 1, "7 to 84": 35}, "modes_that_carry_the_most_heat": [{"branch": 1, "at": "q = (1/5, 1/5, 0)", "equivalent_wavevectors": 12, "frequency_cm-1": 17, "speed_km_per_s": 2.0, "lifetime_ps": 110, "percent_of_heat": 22.2}, {"branch": 3, "at": "q = (1/5, 1/5, 0)", "equivalent_wavevectors": 12, "frequency_cm-1": 32, "speed_km_per_s": 3.6, "lifetime_ps": 15, "percent_of_heat": 9.6}, {"branch": 1, "at": "q = (2/5, 0, 0)", "equivalent_wavevectors": 6, "frequency_cm-1": 24, "speed_km_per_s": 1.9, "lifetime_ps": 68, "percent_of_heat": 4.7}, {"branch": 2, "at": "q = (2/5, 0, 0)", "equivalent_wavevectors": 6, "frequency_cm-1": 24, "speed_km_per_s": 1.9, "lifetime_ps": 65, "percent_of_heat": 4.7}, {"branch": 1, "at": "q = (3/5, 1/5, 0)", "equivalent_wavevectors": 24, "frequency_cm-1": 35, "speed_km_per_s": 1.5, "lifetime_ps": 28, "percent_of_heat": 3.9}, {"branch": 1, "at": "q = (2/5, 1/5, 1/5)", "equivalent_wavevectors": 24, "frequency_cm-1": 32, "speed_km_per_s": 2.1, "lifetime_ps": 10, "percent_of_heat": 3.0}, {"branch": 1, "at": "q = (2/5, 2/5, 0)", "equivalent_wavevectors": 12, "frequency_cm-1": 32, "speed_km_per_s": 1.6, "lifetime_ps": 33, "percent_of_heat": 2.7}, {"branch": 2, "at": "q = (1/5, 1/5, 0)", "equivalent_wavevectors": 12, "frequency_cm-1": 23, "speed_km_per_s": 2.5, "lifetime_ps": 8.2, "percent_of_heat": 2.5}], "heat_capacity_weighted_anharmonic_linewidth_percent_of_frequency": 2.6, "cubic_forces_at_classical_thermal_displacements_percent_of_harmonic": 28, "four_phonon_percent_of_heat_carrying_phonons_scattering": 11, "tunnelling_percent_of_conductivity": 19}, "structure": {"cell": {"a": 11.675}, "sites": [["Sc", "24g", 0.125, 0.1261, 0.3761], ["Sb", "8a", 0.125, 0.125, 0.125], ["Te", "24h", 0.125, 0.3751, 0.8749]], "relaxed_in": "r²SCAN+rVV10", "starting_structure": "a calculated one from the Alexandria database"}, "ground_state": {"method": "r²SCAN+rVV10", "program": "dft", "energy_above_hull_meV_per_atom": 8, "magnetic_order": "none"}, "notes_on_the_results": {"notes": ["In r²SCAN+rVV10 the crystal has no gap, or one of under 0.1 eV. Heat that electrons carry, which is most of a good metal's, is left out, and so is their scattering of phonons. In our test, InAs, InSb and black phosphorus, whose calculated gaps are under 0.1 eV, came within 13% of their measured conductivities. Cu, TiC and θ-TaN came within 15% of the lattice's part in published calculations that have that scattering, but W was 4 times as high. Al was about 2 to 3.5 times as high as published even without it. TiN, HfN, TaC and NbC, which were checked for their high values, were 4 to 9 times as high as published lattice parts.", "The conductivity would be 11% higher without four-phonon scattering, and unchanged in the relaxation-time approximation.", "Our own correction for the longest sound waves, which phono3py's mesh samples poorly, gives 14% of the conductivity.", "The grains' walls are taken to scatter every phonon. The conductivity in grains includes 0.44 W/(m K) of tunnelling, which was calculated again with the walls' scattering added to the modes' widths.", "Tunnelling isn't calculated again for the mean values without four-phonon scattering and with one isotope of each element, but is held at 0.44 W/(m K).", "By the fitted force constants, the lowest optical mode at Γ is 61 cm⁻¹, with 84% of its kinetic energy on Te and 14% on Sc; and the lowest mode of the waves that double the cell, at N, is 37 cm⁻¹, moving the atoms mostly across the wavevector, with 53% of its kinetic energy on Te, 24% on Sb and 23% on Sc. Under 40 cm⁻¹ the fit can be off by tens of cm⁻¹, and can hide a weak instability. A mode can be low because its atoms are heavy, so these shares needn't show which atom is held most loosely.", "A separate calculation of its harmonic spectrum, by frozen waves, found no imaginary mode at its own wavevectors.", "The remaining notes are on the crystal's structure and ground state.", "Spin–orbit coupling takes the ground state's density of states at the Fermi level from 0.06 to 0.08 per eV per atom."]}, "run_times": {"this_property": ["Drawing of randomly displaced supercells: 2 s on 4 vCPUs (AMD EPYC).", "r²SCAN+rVV10 single point, 50 runs: from 73 s (84 atoms, 12 k-points) to 4.3 min (140 atoms, 18 k-points) on 16 vCPUs, summing to 2.1 h.", "phono3py and FourPhonon, phonon Boltzmann transport with three-phonon scattering and randomly sampled four-phonon processes, after a fit of force constants to given forces (28 atoms, 125 three-phonon q-points): 1.9 min on 16 vCPUs (AMD EPYC).", "Together these used 34 vCPU-hours."]}}